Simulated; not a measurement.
{"subject": "Diffusion of one Ti adatom on Ru(0001) under 1.5% of biaxial compression", "series": ["Adatoms on Ru(0001) under 1.5% of biaxial compression, in which the adatom changes", "Ti adatoms on Ru(0001), under strain, in which the biaxial strain changes"], "substrate": "The cell has Ru₆₄ and one adatom, in 10.62 × 10.62 Å at 60°, and is 21.9 Å high. It was cut from the hcp crystal (a = 2.697 Å in r²SCAN+rVV10, and r²SCAN+rVV10's c/a of 1.577), with close-packed rows along x, and its lowest 32 atoms are held. The clean slab was relaxed in each semilocal method, also from one random shake, which found nothing lower by over 0.02 eV. No other reconstruction was tried, whatever the real face does.", "method": {"r²SCAN+rVV10": "Plane-wave PAW in the DFT code, with a cutoff of 450 eV (the middle of a smooth one), 3 × 3 k-points centred on Γ, Gaussian smearing of 0.15 eV extrapolated to zero, and a dipole correction. Sites and saddles were run without spin, unless a test of each found a lower magnetic state. Each site and saddle is converged to 0.03 eV/Å on DFT's own forces, and each saddle's DFT curvature along its path is negative or nearly zero, unless a doubt says otherwise. Forces had an SCF tolerance of 1e-6 eV an atom, which is looser than the default. Each energy had the default, and the program's search for lower electronic states.", "PBEsol": "Converged in the same way at its own lattice constant (-0.2%), with a cutoff of 420 eV. Its points began at r²SCAN+rVV10's, and it had no search of its own for other sites or paths.", "RPBE": "Converged in the same way at its own lattice constant (+1.4%), with a cutoff of 420 eV. Its points began at r²SCAN+rVV10's, and it had no search of its own for other sites or paths.", "search": "The learned potential PET-MAD-S v1.6.0 and then PET-OMAD-S v1.0.0, corrected to this case's 12 r²SCAN+rVV10 points, proposed the structures. From 6 unlike places it found 2 sites and traced 2 paths between sites, and 1 exchange with one surface atom, of which DFT followed the lowest if it came within about 0.6 eV of the hops. Every energy here is DFT's, but which sites a saddle joins, and the stability of each point in other directions, rest on that corrected potential. An exchange that DFT didn't follow can still end far below the adatom's lowest site.", "left_out": "The energies have no zero-point or thermal part, and no spin–orbit coupling. The cell is neutral, and the surface has no defects but those named."}, "known_errors": ["No measurement on a strained, capped, alloyed or partly covered metal was compared. Against 87 measured barriers on flat faces, mostly of metals, r²SCAN+rVV10's median error is 26% (0.08 eV), more often too high than too low, which misses our mark of 20%. Between cases that share an adatom or a substrate and differ by over 0.1 eV, it has the right order in 169 of 186 pairs, with a mean error of 47% of the mean difference. The measurements have errors too, and those of different laboratories sometimes differ severalfold. On the 67 that all three have, the median errors are 25% in r²SCAN+rVV10, 26% in PBEsol and 19% in RPBE.", "Against 26 measured adsorption energies of metal atoms, nearly all on metals, r²SCAN+rVV10's median error is 26% (0.53 eV; always guessing the measured median gives 15%), and it binds too strongly in 21. That misses our mark of 10%.", "A harder search from other starts, begun on another potential, was made for 24 random cases of this sort. It changed none of 31 barriers by over 0.03 eV, and 2 more had a value in only one of the searches. Rearranged structures are only met by chance, and it met one over 0.1 eV below the usual search's lowest in 1 of those cases. In one its lowest site was 1.6 eV (20%) higher.", "In 15 random cases on flat metals, two more layers with a finer k-mesh and more vacuum changed barriers by a mean of 0.01 eV (2% of their mean size) and at most 0.03 eV, and adsorption energies by a mean of 0.04 eV (1% or less of their mean size) and at most 0.14 eV. In 1 case the larger cell gave no barrier. In one more the two cells' lowest sites were unlike structures, 2.8 eV apart.", "In 11 random cases on flat metals, a wider cell changed barriers by a mean of 0.01 eV (3% of their mean size) and at most 0.07 eV, and adsorption energies by a mean of 0.04 eV (1% of their mean size) and at most 0.11 eV. In one more the two cells' lowest sites were unlike structures, 1.1 eV apart."], "meanings": "An adsorption energy is from the clean slab and the free atom, and is negative where the atom binds. A barrier for hopping is the highest saddle on the lowest route that was found from the adatom's lowest site to a copy of it, less that site's energy. A structure counts as rearranged, and not as a site, if an atom of the slab has left its place, or if the adatom lies over 2 Å below where it would touch the slab from above (by covalent radii).", "energies_eV": {"barrier for hopping, in the easiest direction": {"r²SCAN+rVV10": 0.389, "PBEsol": 0.378, "RPBE": 0.35}, "adsorption energy": {"r²SCAN+rVV10": -5.804, "PBEsol": -6.661, "RPBE": -5.545}}, "agreement_between_methods": ["The barrier for hopping spans 0.039 eV among these 3 methods, or 10% of their mean size.", "The adsorption energy spans 1.116 eV among these 3 methods, or 19% of their mean size.", "They agree on the sign of each energy that more than one of them gives."], "rates_per_second": {"about": "At 25, 100, 250 and 400 °C, for crossing one copy of that saddle from the site that its barrier counts from, by transition-state theory with no tunnelling or recrossing. Every method takes r²SCAN+rVV10's prefactors, which treat the adatom alone, on a held slab, as a quantum harmonic oscillator. The prefactors haven't been checked against measurements, and an error of 0.1 eV in a barrier changes a rate 49-fold at 25 °C and 5.6-fold at 400 °C.", "hopping, in the easiest direction": {"prefactor": "3.5e12, 3.5e12, 3.5e12, 3.5e12 (from vibrations of 3.5, 3.5 and 9.1 THz at the site, and 3.6 and 8.8 THz across the saddle)", "r²SCAN+rVV10": "9.4e5, 2.0e7, 6.3e8, 4.3e9", "PBEsol": "1.4e6, 2.8e7, 8.0e8, 5.2e9", "RPBE": "4.3e6, 6.6e7, 1.5e9, 8.4e9", "fastest_over_slowest": "4.6, 3.4, 2.4, 2"}}, "routes_in_r²SCAN+rVV10": {"barrier for hopping, in the easiest direction": "Routes of this height span the whole plane. On the corrected potential one of them has 2 moves, of 1.5 and 1.5 Å, and advances by (1.3, 2.3) Å."}, "sites_and_saddles_in_r²SCAN+rVV10": {"lowest site": {"place": "an hcp hollow (above an atom of the second layer)", "nearest_neighbours_A": "3 Ru at 2.37", "height_over_the_clean_slab's_outermost_atom_A": 1.79, "most_displaced_atom_of_the_slab": "Ru, by 0.10 Å", "adatom's_Bader_charge_e": 1.13, "adatom's_Hirshfeld_moment_muB": 0.0, "change_in_the_work_function_eV": -0.92, "atoms_around_the_adatom_A": "Ti 0.00 0.00 0.00; Ru 1.39 -0.80 -1.73; Ru -1.39 -0.80 -1.73; Ru 0.00 1.61 -1.73; Ru 2.66 1.53 -1.78; Ru 0.00 -3.07 -1.78; Ru -2.66 1.53 -1.78; Ru 0.00 0.00 -3.89"}, "saddle of the hop": {"energy_over_the_lowest_site_eV": 0.389, "place": "0.4 Å from a bridge", "nearest_neighbours_A": "2 Ru at 2.29, 1 Ru at 2.63", "height_over_the_clean_slab's_outermost_atom_A": 1.83, "most_displaced_atom_of_the_slab": "Ru, by 0.09 Å", "adatom's_Bader_charge_e": 1.13, "adatom's_Hirshfeld_moment_muB": 0.0, "change_in_the_work_function_eV": -0.94, "adatom's_rough_share_of_the_motion_along_the_path": 0.97, "atoms_around_the_adatom_A": "Ti 0.00 0.00 0.00; Ru -1.40 0.36 -1.77; Ru 1.40 0.36 -1.77; Ru 0.00 -1.96 -1.75; Ru 0.00 2.67 -1.79; Ru -2.66 -1.94 -1.81; Ru 2.66 -1.94 -1.81; Ru 0.00 1.12 -3.92; Ru -2.66 2.67 -1.82; Ru 2.66 2.67 -1.82"}, "other site 1": {"energy_over_the_lowest_site_eV": 0.372, "place": "an fcc hollow (above no atom of the second layer)", "nearest_neighbours_A": "1 Ru at 2.37, 2 Ru at 2.38", "height_over_the_clean_slab's_outermost_atom_A": 1.83, "most_displaced_atom_of_the_slab": "Ru, by 0.08 Å", "adatom's_Bader_charge_e": 1.14, "adatom's_Hirshfeld_moment_muB": 0.0, "change_in_the_work_function_eV": -0.94, "atoms_around_the_adatom_A": "Ti 0.00 0.00 0.00; Ru 1.37 0.79 -1.77; Ru -1.38 0.79 -1.76; Ru -0.01 -1.59 -1.77; Ru 2.65 -1.54 -1.81; Ru -0.01 3.07 -1.81; Ru -2.67 -1.54 -1.81"}}, "clean_surface": {"work_function_eV": {"r²SCAN+rVV10": 5.23, "PBEsol": 5.25, "RPBE": 4.91}, "top_layer's_d_band_centre_from_the_Fermi_level_eV": {"r²SCAN+rVV10": {"Ru": -1.63}}}, "free_atom": {"moment_muB": {"r²SCAN+rVV10": 4.0, "PBEsol": 4.0, "RPBE": 3.7}, "note": "Each is that method's lowest state, while the real atom has 2 unpaired electrons (by ASE's table)."}, "run_times": ["r²SCAN+rVV10 relaxation of a bulk metal in the DFT code (2 atoms): 12 s on 8 vCPUs (AMD EPYC).", "r²SCAN+rVV10 relaxation of a clean slab (64 atoms): 849 s on 16 vCPUs (AMD EPYC).", "search for sites and paths on the learned potential PET-MAD-S v1.6.0 (65 atoms): 155 s on 8 vCPUs (Intel Xeon).", "r²SCAN+rVV10 single points that steer the search in the DFT code, 3 runs (65 atoms): 198 to 382 s each on 16 vCPUs (AMD EPYC 9755, Intel Xeon).", "search for sites and paths on the learned potential PET-OMAD-S v1.0.0, corrected to the DFT points so far, 2 runs (65 atoms): 99 to 114 s each on 8 vCPUs (AMD EPYC).", "r²SCAN+rVV10 points that settle a minimum, and its search for lower states, in the DFT code, 2 runs (65 atoms): 474 to 2,668 s each on 16 vCPUs (AMD EPYC, Intel Xeon).", "r²SCAN+rVV10 points that settle a saddle, and its search for lower states, in the DFT code (65 atoms): 3,199 s on 16 vCPUs (Intel Xeon).", "r²SCAN+rVV10 single point of a clean slab, with the search for lower states, in the DFT code (64 atoms): 1,135 s on 16 vCPUs (AMD EPYC).", "r²SCAN+rVV10 states of a free atom in the DFT code (1 atoms): 146 s on 8 vCPUs (AMD EPYC).", "r²SCAN+rVV10 single points for the adatom's vibrations in the DFT code, 2 runs (65 atoms): 298 to 308 s each on 16 vCPUs (AMD EPYC 9755).", "PBEsol relaxation of a bulk metal in the DFT code (2 atoms): 8 s on 8 vCPUs (AMD EPYC).", "PBEsol relaxation of a clean slab, 2 runs (64 atoms): 26 to 295 s each on 16 vCPUs (AMD EPYC).", "PBEsol single point of a clean slab, with the search for lower states, in the DFT code (64 atoms): 287 s on 16 vCPUs (AMD EPYC).", "PBEsol states of a free atom in the DFT code (1 atoms): 24 s on 8 vCPUs (AMD EPYC).", "PBEsol points that settle a minimum, and its search for lower states, in the DFT code (65 atoms): 272 s on 16 vCPUs (Intel Xeon).", "PBEsol points that settle a saddle, and its search for lower states, in the DFT code (65 atoms): 606 s on 16 vCPUs (Intel Xeon).", "RPBE relaxation of a bulk metal in the DFT code (2 atoms): 8 s on 8 vCPUs (AMD EPYC).", "RPBE relaxation of a clean slab, 2 runs (64 atoms): 19 to 280 s each on 16 vCPUs (AMD EPYC).", "RPBE single point of a clean slab, with the search for lower states, in the DFT code (64 atoms): 216 s on 16 vCPUs (AMD EPYC).", "RPBE states of a free atom in the DFT code (1 atoms): 65 s on 8 vCPUs (AMD EPYC).", "RPBE points that settle a minimum, and its search for lower states, in the DFT code (65 atoms): 663 s on 16 vCPUs (Intel Xeon).", "RPBE points that settle a saddle, and its search for lower states, in the DFT code (65 atoms): 671 s on 16 vCPUs (Intel Xeon)."]}